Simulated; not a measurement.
{"formula": "MgZnMn2O6", "space_group": "R3", "property": "electric field gradients and quadrupole couplings", "method": {"name": "r²SCAN+U (U = 1.7 eV on Mn)", "program": "dft", "known_error": "In our tests on 74 crystals, none a known magnet or with a U, 83 quadrupole couplings lay typically 10% from the measured ones, but small ones can be far off, and in four salts with nearly degenerate d orbitals Fe's Mössbauer splittings were mostly 1.6 to 3 times too large."}, "notes": ["The gradients are for atoms at rest. Vzz is the tensor's principal value of largest size. A coupling is the size of eQVzz/h, for the isotope's tabulated quadrupole moment Q (Stone, IAEA, INDC(NDS)-0833, 2021). A site's number counts its element's sites in the structure's order.", "The gradients are those of the magnetic state, whose order, uneven filling of the orbitals or slight distortion can give a site a gradient or an asymmetry that the structure's symmetry forbids. Where it makes a site's atoms differ, the largest is given. An NQR line leaves out the hyperfine field of that order, which would split it.", "The remaining notes are on the crystal's structure and ground state.", "In our tests on oxides, the gap in r²SCAN with a U missed measured ones by 0.5 eV on average, and was about as often too wide as too narrow.", "r²SCAN+U can choose the wrong magnetic order, or give one to a crystal that really has none."], "values": {"sites": {"Mg": {"Vzz_1e21_V_per_m2": 0.4, "asymmetry": 0.0, "isotope": "25Mg", "quadrupole_coupling_size_MHz": 1.94, "highest_NQR_line_MHz": 0.582}, "Zn": {"Vzz_1e21_V_per_m2": 3.26, "asymmetry": 0.0, "isotope": "67Zn", "quadrupole_coupling_size_MHz": 9.62, "highest_NQR_line_MHz": 2.89}, "Mn1": {"Vzz_1e21_V_per_m2": 0.53, "asymmetry": 0.0, "Vzz_axis": "along c", "isotope": "55Mn", "quadrupole_coupling_size_MHz": 4.25, "highest_NQR_line_MHz": 1.27}, "Mn2": {"Vzz_1e21_V_per_m2": 0.52, "asymmetry": 0.0, "Vzz_axis": "along c", "isotope": "55Mn", "quadrupole_coupling_size_MHz": 4.15, "highest_NQR_line_MHz": 1.25}, "O1": {"Vzz_1e21_V_per_m2": -7.04, "asymmetry": 0.36, "isotope": "17O", "quadrupole_coupling_size_MHz": 4.36, "highest_NQR_line_MHz": 1.28}, "O2": {"Vzz_1e21_V_per_m2": -7.04, "asymmetry": 0.09, "isotope": "17O", "quadrupole_coupling_size_MHz": 4.36, "highest_NQR_line_MHz": 1.31}}}, "structure": {"cell": {"a": 4.949, "c": 13.756}, "sites": [["Mg", "3a", 0, 0, 0], ["Zn", "3a", 0, 0, 0.2746], ["Mn", "3a", 0, 0, 0.4817], ["Mn", "3a", 0, 0, 0.7991], ["O", "9b", 0.0165, 0.644, 0.0646], ["O", "9b", 0.0438, 0.3503, 0.5526]], "relaxed_in": "r²SCAN+U (U = 1.7 eV on Mn)", "starting_structure": "a guess, made by putting other elements into another crystal's structure, and relaxing or resizing it with learned potentials"}, "ground_state": {"method": "r²SCAN+U", "program": "dft", "energy_above_hull_meV_per_atom": 2, "magnetic_order": "ferromagnetic"}, "notes_on_the_results": {"notes": ["By Löwdin's projections, Mn1's d orbitals hold 4.96 electrons, and dxy + dx²−y² − (dxz + dyz)/2 − dz² is 0.00, with z along the axis of Vzz; Mn2's d orbitals hold 4.97 electrons, and dxy + dx²−y² − (dxz + dyz)/2 − dz² is −0.01, with z along the axis of Vzz. These counts move charge from anions to cations, so they compare only between sites with like neighbours, and to about 0.03 electron. A positive imbalance makes Vzz more positive, but uneven p orbitals, which aren't counted, often outweigh it."]}, "run_times": {"this_property": ["r²SCAN+U single point with electric field gradients (10 atoms, 8×8×8 k-mesh, spin-polarised): 17 s on 16 vCPUs (AMD EPYC).", "r²SCAN+U single point (10 atoms, 8×8×8 k-mesh, spin-polarised): 24 s on 16 vCPUs (AMD EPYC).", "Together these used 11 vCPU-minutes."]}}